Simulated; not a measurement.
{"formula": "Sr4Pt3Zn", "space_group": "Pmm2", "property": "optical response and colour of a metal", "method": {"name": "r²SCAN", "program": "dft", "known_error": "In our tests on 21 metals, its reflectance near 633 nm missed the measured one by 4 percentage points in the median, but by 19 to 28 in copper, TiN and AuAl₂, and in an earlier test by 38 in VN."}, "notes": ["The spectrum is that of independent particles, without local fields or spin–orbit coupling. The free electrons' damping isn't calculated, but taken as 0.1 eV. The transitions between bands are smeared by 0.1 eV, and their lifetimes, which would smooth peaks and dips, are left out.", "A reflectance is a flat surface's at normal incidence, and the colour is that of its mirror reflection in daylight. They and ε are means over polarisations. The film is free-standing and has that mean ε, and the sunlight is AM1.5G. The sphere is far smaller than the wavelength, and a value for a range is a mean over photon energy. The dip is the lowest clear local minimum from 390 to 750 nm, and its place is only rough.", "The lowest plasmon is taken as the first energy at which ε₁ rises through zero with an ε₂ under 2, or under 5 if that zero is sharp. The strongest peak of energy loss can lie far higher."], "values": {"unscreened_plasma_energy_of_free_electrons_eV": 3.26, "least_unscreened_plasma_energy_over_polarisations_eV": 1.9, "polarisation_of_plasmon_and_onset": "along b", "lowest_plasmon_eV": 7.09, "interband_onset_eV": null, "reflectance_percent": {"450 nm": 44, "550 nm": 45, "633 nm": 43, "650 nm": 43}, "permittivity_at_633_nm": {"ε1": 2.4, "ε2": 14}, "dip_in_reflectance": {"wavelength_nm": 400, "reflectance_percent": 40}, "interband_ε2": {"0.5 eV": 25, "0.75 eV": 22, "1 eV": 17, "1.25 eV": 13, "1.5 eV": 13, "2 eV": 14, "3 eV": 7.6, "5 eV": 4.5}, "colour_CIELAB": {"L*": 73, "a*": -3, "b*": 1, "C*": 3}, "sunlight_absorbed_by_an_opaque_piece_percent": 52, "daylight_through_a_10_nm_film_percent": 34, "width_of_hyperbolic_range_eV": 0.0, "absorption_of_a_small_sphere_in_water_um2_per_um3": {"400 to 700 nm": 19, "700 to 1350 nm": 9.0}, "mean_interband_ε2_from_800_to_2500_nm": 18}, "structure": {"cell": {"a": 4.329, "b": 4.477, "c": 11.356}, "sites": [["Sr", "1a", 0, 0, 0], ["Sr", "1b", 0, 0.5, 0.2993], ["Sr", "1c", 0.5, 0, 0.5097], ["Sr", "1d", 0.5, 0.5, 0.7739], ["Pt", "1a", 0, 0, 0.7209], ["Pt", "1b", 0, 0.5, 0.5706], ["Pt", "1c", 0.5, 0, 0.1998], ["Zn", "1d", 0.5, 0.5, 0.0943]], "relaxed_in": "r²SCAN", "starting_structure": "a calculated one from the Alexandria database"}, "ground_state": {"method": "r²SCAN", "program": "dft", "energy_above_hull_meV_per_atom": 33, "magnetic_order": "none"}, "notes_on_the_results": {"notes": ["The free electrons' plasma energy is 3.26 eV (3.2 along a, 4.2 along b and 1.9 along c). The plasmon is given for light polarised along b, where the crystal conducts best. That polarisation's ε₁ first rises through zero at 1.72 eV, but with an ε₂ of 15 that is too damped to count as a plasmon. The lowest zero that is sharp, or has little loss, is the plasmon at 7.09 eV. By axis, the lowest plasmons are: none under 8 eV (a zero at 1.07 eV is too damped) along a, 7.09 eV (a zero at 1.72 eV is too damped) along b and 7.36 eV (a zero at 0.29 eV is too damped) along c.", "For light polarised along b, the ε₂ of the transitions between bands is already over 1 at 0.3 eV, the lowest energy that is looked at, so no onset is given. A clear window, in which it stays under 1 just above the plasmon, is looked for only where the plasmon lies under 5 eV.", "At 633 nm, by axis, ε is 4.0 + 7.8i along a, −1.4 + 20i along b and 4.5 + 14i along c. Depending on the polarisation, it reflects 32% along a, 55% along b and 44% along c, a contrast of 23 points.", "The absorption of a small sphere of it in water has no strong, clear peak between 0.5 and 5 eV, but rises to 113 μm² per μm³ by 5 eV. The sphere's plasmon needs ε₁ near −3.5 and a small ε₂.", "From 1.92 eV to 3.49 eV, ε₁ is negative for one polarisation and positive for another, and that is the widest of several such stretches. But to count as hyperbolic it has to be larger in size than ε₂ in both, and no such range is 0.05 eV wide. Within that stretch it comes nearest at 3.08 eV, where ε is 3.2 + 8.0i along a, −4.5 + 6.8i along b and 3.9 + 8.4i along c."]}, "run_times": {"this_property": ["r²SCAN single point with independent-particle optics (8 atoms, 288 k-points, 144-point k-mesh for the optics, 150 bands, k·p interpolation between the k-points): 2.0 min on 4 vCPUs (AMD EPYC)."]}}